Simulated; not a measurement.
{"series": "Permittivity and gap: anatase TiO₂ with 1 M for Ti and 1 F for O in 8 formula units, in the lowest arrangement found, stress-free", "what_changes": "M", "about": "These values are gathered from the members' own records, and the series may have further members that aren't given here. A pair of members is compared in the methods that have both. The methods disagree on it if two put it in opposite orders, each by more than any stated margin, and it's otherwise too close to tell if one is within that margin. Signs are counted likewise. A percentage is null where the mean size is within the margin. Agreement between methods doesn't show that they're right.", "quantities": [{"quantity": "1000 over the mean static permittivity", "methods_and_checks": ["DFT in VASP at 0 K, in small ordered cells, from structures that the learned potential PET-MAD proposed. Each functional has its own relaxations. A ferroelectric cell's permittivity is that of one frozen domain. So a dopant or strain that makes it more polar can lower it here, and yet raise it at room temperature, by bringing the Curie point nearer. No such permittivity has a check against measurements. Of the checks against measurements that bear on such cells, r²SCAN+rVV10 passed 1 and missed 3, as the members' records say. It missed the check of changes with doping and alloying. A doped cell is one arrangement in one shape of cell, either of which can decide the sign of a change."], "agreement": {"margin": 0.4, "all methods": {"on_each_pair's_order": {"agree": 42, "disagree": 15, "too_close_to_tell": 9}}, "LDA against r²SCAN+rVV10": {"on_each_pair's_order": {"agree": 46, "disagree": 6, "too_close_to_tell": 14}, "mean_difference": 6.72, "mean_absolute_difference_as_percent_of_the_mean_size": 41.6}}}, {"quantity": "the permittivity between fields of ±1 MV/cm along the most polarisable axis", "methods_and_checks": ["DFT in VASP at 0 K, in small ordered cells, from structures that the learned potential PET-MAD proposed. Each functional has its own relaxations. Of the checks against measurements that bear on such cells, r²SCAN+rVV10 passed none and missed 1, as the members' records say. A doped cell is one arrangement in one shape of cell, either of which can decide the sign of a change."], "agreement": {"margin": 2.4, "all methods": {"on_each_pair's_order": {"agree": 46, "disagree": 6, "too_close_to_tell": 14}}, "LDA against r²SCAN+rVV10": {"on_each_pair's_order": {"agree": 46, "disagree": 6, "too_close_to_tell": 14}, "mean_difference": -22.9, "mean_absolute_difference_as_percent_of_the_mean_size": 25.2}}}, {"quantity": "the gap, in eV", "methods_and_checks": ["DFT in VASP at 0 K, in small ordered cells, from structures that the learned potential PET-MAD proposed. Each functional has its own relaxations, but for the hybrids and any G₀W₀, which are on the r²SCAN+rVV10 structures. Of the checks against measurements that bear on such cells, HSE06 passed 1 and missed none, as the members' records say. A doped cell is one arrangement in one shape of cell, either of which can decide the sign of a change."], "agreement": {"margin": 0.02, "all methods": {"on_each_pair's_order": {"agree": 33, "disagree": 0, "too_close_to_tell": 33}}, "LDA against r²SCAN+rVV10": {"on_each_pair's_order": {"agree": 37, "disagree": 0, "too_close_to_tell": 29}, "mean_difference": -0.415, "mean_absolute_difference_as_percent_of_the_mean_size": 16.7}, "HSE06 against r²SCAN+rVV10": {"on_each_pair's_order": {"agree": 42, "disagree": 0, "too_close_to_tell": 24}, "mean_difference": 1.14, "mean_absolute_difference_as_percent_of_the_mean_size": 45.8}, "dielectric-dependent hybrid against r²SCAN+rVV10": {"on_each_pair's_order": {"agree": 40, "disagree": 0, "too_close_to_tell": 26}, "mean_difference": 1.13, "mean_absolute_difference_as_percent_of_the_mean_size": 45.5}}}]}